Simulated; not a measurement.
{"formula": "Sr3Pt2Sn4", "space_group": "C2/m", "property": "plasma frequency and Fermi velocity", "method": {"name": "r²SCAN", "program": "The DFT code and BoltzTraP2 26.3.1", "known_error": "In our tests on 28 metals, its plasma frequencies missed the measured ones by 13% in the median and were mostly too high, most of all in the magnets Fe and FeSn, at 1.7 and 2.6 times the measured."}, "notes": ["BoltzTraP2 interpolated the bands from 713 irreducible k-points. The sums over the Fermi surface are at 300 K, without spin–orbit coupling. The plasma frequency is Drude's, unscreened. All electrons are taken to have one mean free path λ, which isn't calculated. Correlations that make electrons heavier are left out."], "values": {"plasma_frequency_eV": 2.34, "rms_fermi_velocity_1e5_m_per_s": 4.73, "resistivity_times_mean_free_path_1e-16_ohm_m2": 44.7, "lowest_plasma_frequency_eV": 1.92, "highest_plasma_frequency_eV": 2.54, "resistivity_times_mean_free_path_along_best_axis_1e-16_ohm_m2": 36.0, "resistivity_times_mean_free_path_along_worst_axis_1e-16_ohm_m2": 64.4}, "structure": {"cell": {"a": 11.646, "b": 4.748, "c": 9.403, "beta": 110.86}, "sites": [["Sr", "2a", 0, 0, 0], ["Sr", "4i", 0.3209, 0, 0.3724], ["Pt", "4i", 0.4016, 0, 0.7294], ["Sn", "4i", 0.0216, 0, 0.3477], ["Sn", "4i", 0.2587, 0, 0.9001]], "relaxed_in": "r²SCAN", "starting_structure": "a calculated one from the Alexandria database"}, "ground_state": {"method": "r²SCAN", "program": "dft", "energy_above_hull_meV_per_atom": 39, "magnetic_order": "none"}, "notes_on_the_results": {"notes": ["The plasma frequency is 2.54 eV along b, 2.52 at 8° from a and 1.92 at 8° from the normal to the ab plane, with a root mean square of 2.34. On their own k-mesh, these sums have 0.25 states per eV and atom at the Fermi level.", "The resistivity times λ is 36.0 × 10⁻¹⁶ Ω m² at 6° from the normal to the bc plane, 41.9 along b and 64.4 at 6° from c, with a harmonic mean of 44.7.", "The remaining notes are on the crystal's structure and ground state.", "Another structure of this formula, one from Alexandria in space group C2/m too but with its atoms arranged differently, lies 14 meV per atom below the crystal."]}, "run_times": {"this_property": ["r²SCAN single point with band energies, 5 runs (9 atoms, 240 k-points): from 11 s (bands at 104 k-points) to 22 s (bands at 320 k-points) on 16 vCPUs (AMD EPYC), summing to 87 s.", "BoltzTraP2, band interpolation and Boltzmann transport, 3 runs (9 atoms, 5 bands): from 3 s (104 irreducible k-points) to 7 s (713 irreducible k-points) on 4 vCPUs (Intel Xeon), summing to 13 s.", "Together these used 24 vCPU-minutes."]}}